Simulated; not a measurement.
{"fragment": "SiBr2", "formula": "SiBr2", "face": "Mo₅Si₃(110)", "about": "Part of a network of reactions for the thermal atomic layer deposition of Mo5Si3 on itself. The slab was cut from the crystal at rev-vdW-DF2's lattice (a = 9.661, c = 4.905 Å), and is 6.8 Å thick, with its lowest 39% of atoms held and Si outermost. In rev-vdW-DF2 it had the lowest surface energy of 18 endings of 3 low-index faces that aren't polar, each in its smallest cell, at chemical potentials midway between those of the film's equilibria with its two neighbouring solids. In rev-vdW-DF2's tests of this slab with Cl, CO and an adatom, a finer k-mesh than the energies' moved an energy of adsorption by up to 0.01 eV (0.7%), a wider cell (where the site was the same) by 0.010 eV (0.5%), and more held layers by 0.11 eV (5.8%), where the percentages are of those energies' mean size.", "method": "Plane-wave PAW DFT. rev-vdW-DF2 made the structures and vibrations, from starts that learned potentials proposed, and r²SCAN+rVV10, optB88-vdW and RPBE are single points on those structures. optB88-vdW is close kin to rev-vdW-DF2, so their agreement shows little, and RPBE has no dispersion, so it binds large fragments too weakly. A star marks what is adsorbed. Each fragment is alone in its cell on a clean face, where a film that grows is crowded and rough. Energies are electronic, with no zero-point energy unless they say so. The slab is Mo30Si24, with its lowest 21 atoms held, in a cell of 1.01 nm² by 22.5 Å, with a dipole correction. Its k-mesh is 2×2 shifted for structures and 3×3 for energies, which are extrapolated from a Gaussian smearing of 0.2 eV. Each energy had a search for lower electronic states. rev-vdW-DF2's also tested for a magnet, and the other methods have spin only where it found one. Free molecules and solids were relaxed in rev-vdW-DF2 too, in cells and meshes of their own, and each method has one cutoff for them and the slab. Atoms count as bonded within 1.22 times the sum of their covalent radii plus 0.1 Å, and hollows of different stacking aren't told apart. Wavenumbers are with the slab held still, so by the reduced mass the stretch of a bond to one of its atoms is too low, by up to about half where that atom is much the lighter.", "search": "The learned potential PET-MAD relaxed 112 starts, which were made by docking it at random sites. It then tried 64 changes to the lowest. Another learned potential relaxed 144 more starts. DFT relaxed 2 of the proposed structures.", "known_errors": ["Against 9 binding energies of H, O and small molecules on Ru, Rh and Ir, derived from measurements, the mean absolute error was 0.33 eV (29% of the mean size) in rev-vdW-DF2, 0.49 (43%) in r²SCAN+rVV10, 0.33 (29%) in optB88-vdW and 0.29 (25%) in RPBE. In rev-vdW-DF2, all of them were too strong. RPBE's error is mostly that of NH₃ and two alkanes, which it binds too weakly or not at all. In rev-vdW-DF2, 7 differences between them of over 0.2 eV (0.61 on average) were 25% off, and 100% had the right sign. So rev-vdW-DF2 missed our pass mark (0.2 eV and 25%, with differences under 50% off and 85% right in sign). Trends between faces are barely tested. No measured case had a halogen, a precursor or a large ligand, or was on Mo or a compound.", "A random 75 early fragments were searched again, about three times as hard and from another seed. In rev-vdW-DF2 that found a state over 0.1 eV lower (3% of a mean formation energy) in 6 of them, by at most 0.8 eV. The larger ones among them had had about 50 to 65 starts on PET-MAD, where later ones have 112."], "first_starts_that_became_something_else_on_PET-MAD": {"SiBr* + Br*": 35, "2 Br* + Si*": 13}, "adsorption_energy_eV": {"reaction": "SiBr2(g) → SiBr2*", "rev-vdW-DF2": -2.64, "r²SCAN+rVV10": -2.96, "optB88-vdW": -2.63, "RPBE": -1.8, "range": "1.16 eV, 46% of their mean size (0.33 eV without RPBE)", "signs": "agree"}, "formation_energy_eV": {"reaction": "2 HBr(g) + SiH4(g) → SiBr2* + 3 H2(g)", "rev-vdW-DF2": -2.86, "r²SCAN+rVV10": -2.9, "optB88-vdW": -2.9, "RPBE": -1.94, "range": "0.96 eV, 36% of their mean size (0.04 eV without RPBE)", "signs": "agree"}, "desorption": {"about": "Whole, by detailed balance with an ideal gas, assuming that every collision sticks with no barrier, on 15 sites a nm². It may react sooner. The adsorbate's atoms vibrate harmonically on a rigid slab, with imaginary modes and those under 50 cm⁻¹ raised to that, which understates the entropy of what is loosely bound.", "°C": [200, 300, 400], "rev-vdW-DF2_zero_point_change_on_adsorbing_eV": 0.04, "free_energy_of_adsorption_at_10_Pa_eV": {"rev-vdW-DF2": [-1.3, -1.03, -0.77], "r²SCAN+rVV10": [-1.62, -1.35, -1.09], "optB88-vdW": [-1.29, -1.03, -0.77], "RPBE": [-0.46, -0.2, 0.06]}, "log10_rate_constant_per_s": {"rev-vdW-DF2": [-10.1, -5.4, -2.1], "r²SCAN+rVV10": [-13.4, -8.2, -4.5], "optB88-vdW": [-10.0, -5.3, -2.0], "RPBE": [-1.2, 2.0, 4.2], "range": [12.2, 10.2, 8.7], "range_without_RPBE": [3.4, 2.9, 2.5]}}, "in_rev-vdW-DF2": {"bonded": "Si to 2 Mo", "bonds_to_the_slab_Å": {"Si2–Mo(s)": [2.5, 2.5]}, "own_bonds_Å": {"Br1–Si2": 2.27, "Si2–Br3": 2.27}, "bader_charge_e": -0.28, "bader_charges_e": {"Br1": -0.64, "Si2": 1.0, "Br3": -0.64}, "work_function_eV": {"clean": 4.92, "with_it": 5.41}, "d_band_centre_of_the_bonded_atoms_when_clean_eV": -0.32, "largest_move_of_a_slab_atom_Å": 0.15, "wavenumbers_cm-1": "23 36 41 80 82 158 209 380 429", "poses_and_their_eV_above_it_on_the_structures_mesh": [["Si to 2 Mo", 0.0], ["Si to 1 Mo and 1 Si", 0.54]], "structure_Å": "Br1 0.00 0.00 2.60; Si2 1.31 -1.22 1.19; Br3 2.62 -2.43 2.60; Mo(s) 2.26 -0.19 -0.88; Mo(s) 0.35 -2.25 -0.88"}, "run_times": ["a search for a fragment's poses with the learned potential PET-MAD (57 atoms): 383 s on 16 vCPUs (Intel Xeon).", "relaxations with a learned potential, and not DFT (57 atoms): 17 s on one shared H100.", "rev-vdW-DF2 relaxation of a slab, 3 runs (54 to 57 atoms): 20 to 60 s each on 16 vCPUs (AMD EPYC, Intel Xeon).", "rev-vdW-DF2 single point on a slab, with a search for lower electronic states, 3 runs (54 to 57 atoms): 14 to 164 s each on 16 vCPUs (AMD EPYC, Intel Xeon).", "r²SCAN+rVV10 single point on a slab, with a search for lower electronic states, 2 runs (54 to 57 atoms): 82 to 105 s each on 16 vCPUs (Intel Xeon).", "optB88-vdW single point on a slab, with a search for lower electronic states, 2 runs (54 to 57 atoms): 19 to 81 s each on 16 vCPUs (AMD EPYC).", "RPBE single point on a slab, with a search for lower electronic states, 2 runs (54 to 57 atoms): 16 to 21 s each on 16 vCPUs (AMD EPYC).", "rev-vdW-DF2 force constants of an adsorbate by finite differences in the DFT code (57 atoms): 147 s on 16 vCPUs (AMD EPYC)."]}